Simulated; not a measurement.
{"formula": "Mg2Ir5PtB2", "space_group": "P4/mbm", "property": "plasma frequency and Fermi velocity", "method": {"name": "r²SCAN", "program": "The DFT code and BoltzTraP2 26.3.1", "known_error": "In our tests on 28 metals, its plasma frequencies missed the measured ones by 13% in the median and were mostly too high, most of all in the magnets Fe and FeSn, at 1.7 and 2.6 times the measured."}, "notes": ["BoltzTraP2 interpolated the bands from 546 irreducible k-points. The sums over the Fermi surface are at 300 K, without spin–orbit coupling. The plasma frequency is Drude's, unscreened. All electrons are taken to have one mean free path λ, which isn't calculated. Correlations that make electrons heavier are left out."], "values": {"plasma_frequency_eV": 3.92, "rms_fermi_velocity_1e5_m_per_s": 3.76, "resistivity_times_mean_free_path_1e-16_ohm_m2": 13.6, "lowest_plasma_frequency_eV": 2.64, "highest_plasma_frequency_eV": 5.66, "resistivity_times_mean_free_path_along_best_axis_1e-16_ohm_m2": 6.78, "resistivity_times_mean_free_path_along_worst_axis_1e-16_ohm_m2": 27.5}, "structure": {"cell": {"a": 9.584, "c": 2.917}, "sites": [["Mg", "4g", 0.1776, 0.6776, 0], ["Ir", "2c", 0, 0.5, 0.5], ["Ir", "8j", 0.0721, 0.223, 0.5], ["Pt", "2a", 0, 0, 0], ["B", "4g", 0.3772, 0.8772, 0]], "relaxed_in": "r²SCAN", "starting_structure": "a calculated one from the Alexandria database"}, "ground_state": {"method": "r²SCAN", "program": "dft", "energy_above_hull_meV_per_atom": 66, "magnetic_order": "none"}, "notes_on_the_results": {"notes": ["The plasma frequency is 2.64 eV in the ab plane and 5.66 along c, with a root mean square of 3.92. On their own k-mesh, these sums have 0.56 states per eV and atom at the Fermi level.", "The resistivity times λ is 27.5 × 10⁻¹⁶ Ω m² in the ab plane and 6.78 along c, with a harmonic mean of 13.6."]}, "run_times": {"this_property": ["r²SCAN single point with band energies, 7 runs (20 atoms, 162 k-points): from 8 s (bands at 45 k-points) to 2.0 min (bands at 320 k-points) on 16 vCPUs (Intel Xeon), summing to 7.1 min.", "BoltzTraP2, band interpolation and Boltzmann transport, 4 runs (20 atoms, 14 bands): from 5 s (45 irreducible k-points) to 7 s (546 irreducible k-points) on 4 vCPUs (AMD EPYC), summing to 23 s.", "Together these used 1.9 vCPU-hours."]}}